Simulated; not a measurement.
{"formula": "Mo5Si3", "space_group": "I4/mcm", "property": "relaxed structure and ground state", "method": {"name": "revPBE", "program": "dft", "in_general": "The crystal is relaxed with density functional theory in a plane-wave PAW code, using revPBE, a GGA functional, with spin. DFT starts from a learned potential's guess (PET-MAD or PET-OMat) where that lies near the starting structure, and from the starting structure too where the guess goes far. A few collinear magnetic orders are tried wherever a moment survives, and the relaxation keeps the starting symmetry unless such an order lowers it. All this is at 0 K, for perfectly ordered crystals, without zero-point energy, spin–orbit coupling, a Hubbard U or long-range dispersion forces."}, "structure": {"cell": {"a": 9.715, "c": 4.934}, "sites": [["Mo", "4b", 0, 0.5, 0.25], ["Mo", "16k", 0.0769, 0.2242, 0], ["Si", "4a", 0, 0, 0.25], ["Si", "8h", 0.1672, 0.6672, 0]], "relaxed_in": "revPBE", "starting_structure": "a measured one from the Crystallography Open Database", "before_relaxation": {"space_group": "I4/mcm", "cell": {"a": 9.62, "c": 4.9}, "sites": [["Mo", "4b", 0, 0.5, 0.25], ["Mo", "16k", 0.074, 0.223, 0], ["Si", "4a", 0, 0, 0.25], ["Si", "8h", 0.17, 0.67, 0]]}}, "values": {"volume_Å3_per_atom": 14.55, "density_g_per_cm3": 8.05, "formation_energy_eV_per_atom": -0.386, "band_gap_eV": 0.0, "magnetic_order": "none"}, "measured": ["Measured at an unlisted temperature: a = 9.620 Å and c = 4.900 Å (Acta Chemica Scandinavica 9, 1107, 1955; COD 1537674). The relaxed volume is 2.7% larger. In the measured cell, the relaxed fractional coordinates put every atom within 0.04 Å of its measured place."], "notes_on_the_results": {"notes": ["Relaxed Mo₅Si₃: space group I4/mcm, 16 atoms in the primitive cell, 14.55 Å³ per atom, 8.05 g/cm³", "Neighbours: Mo1 has 10 Mo (2 at 2.47 and 8 at 3.04 Å) and 4 Si at 2.61 Å. Mo2 has 6 Si at 2.55 to 2.82 Å and 9 Mo at 2.73 to 3.26 Å. Si1 has 2 Si at 2.47 Å and 8 Mo at 2.61 Å. Si2 has 10 Mo at 2.55 to 2.82 Å.", "Formation energy: −0.386 eV per atom, from bcc Mo (space group Im-3m) and Si (space group Fd-3m).", "Magnetism: no moments. No lower state came from starting with parallel spins.", "Band gap (revPBE): none, so it is a metal. The density of states at the Fermi level, averaged over about 0.1 eV, is 0.56 per eV per atom."]}, "run_times": {"this_calculation": ["The learned potential PET-MAD, first guess at the structure, which DFT may not use (16 atoms): 11 s on 4 vCPUs (AMD EPYC).", "revPBE single point, 5 runs (16 atoms): from 6 s (160 k-points, light settings) to 11 s (360 k-points) on 4 vCPUs (AMD EPYC), summing to 43 s.", "revPBE relaxation (16 atoms, 160 k-points, 5 steps): 15 s on 4 vCPUs (AMD EPYC).", "revPBE single point with band energies (16 atoms, 180 k-points, bands at 129 k-points): 11 s on 16 vCPUs (AMD EPYC).", "Together these used 7.5 vCPU-minutes."]}}